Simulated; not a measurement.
{"formula": "C10H16O5", "space_group": "P1", "property": "spin–orbit splittings at the band edges", "method": {"name": "r²SCAN with spin–orbit coupling", "program": "dft", "known_error": "In our tests on 11 semiconductors with no atom heavier than tellurium, r²SCAN's split-off energies were typically 5% under the measured ones (in Carrier and Wei, arXiv:cond-mat/0403409), while its gaps are usually too narrow, and its spin splittings have had only one test against measurement (Sakano et al., arXiv:1205.3005)."}, "notes": ["The bands, and so the gap, were made self-consistent with spin–orbit coupling, with no atom moved.", "Coordinates of k are in the reciprocal axes of the conventional cell.", "The remaining notes are on the crystal's structure and ground state.", "In a crystal of molecules, the gap in r²SCAN+rVV10 was typically 35 to 45% narrower than by G₀W₀ in our tests."], "structure": {"cell": {"a": 5.884, "b": 6.654, "c": 7.183, "alpha": 73.98, "beta": 73.5, "gamma": 70.57}, "sites": [["C", "1a", 0, 0, 0], ["C", "1a", 0.0224, 0.9419, 0.8034], ["C", "1a", 0.1078, 0.5366, 0.6857], ["C", "1a", 0.2888, 0.6726, 0.6155], ["C", "1a", 0.4064, 0.3347, 0.1703], ["C", "1a", 0.658, 0.1897, 0.1978], ["C", "1a", 0.7506, 0.2386, 0.3525], ["C", "1a", 0.8146, 0.8332, 0.8539], ["C", "1a", 0.844, 0.6812, 0.7217], ["C", "1a", 0.876, 0.8338, 0.1548], ["H", "1a", -0.0035, 0.0873, 0.6856], ["H", "1a", 0.1367, 0.441, 0.5752], ["H", "1a", 0.1443, 0.4235, 0.8231], ["H", "1a", 0.1778, 0.9943, 0.0242], ["H", "1a", 0.2705, 0.3129, 0.3082], ["H", "1a", 0.353, 0.2938, 0.055], ["H", "1a", 0.3939, 0.8649, 0.3696], ["H", "1a", 0.4092, 0.5045, 0.1279], ["H", "1a", 0.4797, 0.571, 0.6043], ["H", "1a", 0.6227, 0.2178, 0.4957], ["H", "1a", 0.6372, 0.9592, 0.8567], ["H", "1a", 0.7149, 0.5832, 0.7919], ["H", "1a", 0.7633, 0.4056, 0.3083], ["H", "1a", 0.7936, 0.7796, 0.5826], ["H", "1a", 0.9312, 0.1261, 0.3672], ["H", "1a", 0.9812, 0.7256, 0.2643], ["O", "1a", 0.2607, 0.796, 0.7589], ["O", "1a", 0.2522, 0.8065, 0.432], ["O", "1a", 0.6518, 0.9662, 0.2516], ["O", "1a", 0.8247, 0.205, 0.0109], ["O", "1a", 0.8257, 0.7094, 0.0526]], "relaxed_in": "r²SCAN+rVV10", "starting_structure": "a measured one from the Crystallography Open Database"}, "values": {"r²SCAN_gap_without_the_coupling_eV": 5.96, "r²SCAN_gap_with_the_coupling_eV": 5.96, "valence_top_at": "near k = (0.04, 0.46, 0.54)", "conduction_bottom_at": "Γ", "valence_spin_splitting_meV": 1, "valence_spin_splitting_coefficient_α_eV_Å": "under 0.05", "conduction_spin_splitting_meV": 0, "conduction_spin_splitting_coefficient_α_eV_Å": "under 0.05"}, "ground_state": {"method": "r²SCAN+rVV10", "program": "dft", "energy_above_hull_meV_per_atom": 186, "magnetic_order": "none"}, "notes_on_the_results": {"notes": ["Without the coupling, neither edge is a threefold level that lies clear of the other bands, so no split-off energy is given.", "Spins at the valence edge: the band's two branches lie within 1 meV of each other. Near the zone-boundary point k = (0, 0.5, 0.5) they have no splitting that is linear in k, or one with a coefficient under 0.05 eV Å. The fit gives about 0.005, which is too small to be resolved here.", "Spins at the conduction edge: the band's two branches lie within 1 meV of each other. Near Γ they have no splitting that is linear in k, or one with a coefficient under 0.05 eV Å.", "The remaining notes are on the crystal's structure and ground state.", "Its volume ends 7% smaller than in the measured structure from which it began. The calculation leaves out thermal and zero-point expansion."]}, "run_times": {"this_property": ["r²SCAN single point, 2 runs (31 atoms): 10 s (48 k-points) and 25 s (175 k-points) on 16 vCPUs (Intel Xeon).", "r²SCAN single point with band energies, 2 runs (31 atoms, 48 k-points): 8 s (bands at 14 k-points) and 15 s (bands at 155 k-points) on 16 vCPUs (Intel Xeon).", "r²SCAN+SOC single point with band energies (31 atoms, 48 k-points, with a search for the band edges over many further k-points): 39 s on 16 vCPUs (AMD EPYC).", "Together these used 26 vCPU-minutes."]}}